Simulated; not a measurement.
{"formula": "MgGeO3", "space_group": "Pbca", "property": "point defect", "of": {"defect": "Mg vacancy", "site": ["Mg", "8c", 0.1583, 0.1222, 0.5115]}, "method": {"name": "HSE06 supercell at one k-point, with the atoms held where r²SCAN left them after a search in PBEsol, and corrected for its size", "program": "VASP 6.6.1, with our DFT code for the band gap and the permittivities, and pydefect 0.10.1 for the correction", "known_error": "This sort of defect wasn't checked systematically, but donors' levels deeper than 0.1 eV were 0.3 eV from measured ones on average, and anion vacancies' 0.5 eV; it binds localised holes less deeply than our study in r²SCAN, by up to 2 eV in the widest gaps."}, "notes": ["Each charge's spin was chosen at a k-point that splits degenerate levels, and in PBEsol unless another came close there, so a higher one may be the true one. Only the nearest neighbours are listed, so longer bonds may be left out.", "The remaining notes are on the crystal's structure and ground state.", "A real form can lie above another if it is made at high pressure or temperature. DFT can also misrank two forms, as r²SCAN puts rutile above anatase, and hcp Co above bcc.", "The gap in r²SCAN is typically 20 to 30% too narrow, by our tests."], "caution": "Some of these results are doubtful; see the notes after them.", "values": {"host_band_gap_eV": 4.99, "stable_charges": [2, 0, -1, -2], "transition_levels": [{"charges": "+2/0", "above_valence_band_eV": 0.99, "below_conduction_band_eV": 4.0}, {"charges": "0/-1", "above_valence_band_eV": 1.37, "below_conduction_band_eV": 3.63}, {"charges": "-1/-2", "above_valence_band_eV": 1.78, "below_conduction_band_eV": 3.21}]}, "structure": {"cell": {"a": 5.344, "b": 18.852, "c": 8.947}, "sites": [["Mg", "8c", 0.1506, 0.1233, 0.1569], ["Mg", "8c", 0.1583, 0.1222, 0.5115], ["Ge", "8c", 0.0406, 0.7293, 0.6547], ["Ge", "8c", 0.1939, 0.0278, 0.8398], ["O", "8c", 0.0195, 0.6791, 0.1596], ["O", "8c", 0.0335, 0.6871, 0.4853], ["O", "8c", 0.1283, 0.5557, 0.678], ["O", "8c", 0.1616, 0.1931, 0.7085], ["O", "8c", 0.1696, 0.5696, 0.988], ["O", "8c", 0.184, 0.5647, 0.3379]], "relaxed_in": "r²SCAN", "starting_structure": "a calculated one from the Materials Project"}, "ground_state": {"method": "r²SCAN", "program": "our DFT code", "energy_above_hull_meV_per_atom": 6, "magnetic_order": "none"}, "notes_on_the_results": {"notes": ["Charges from +4 to −2 were calculated, in a supercell of 160 atoms whose images lie 10.4 Å apart. There, at one mean-value k-point, away from Γ, VASP relaxed 65 defect structures with PBEsol, and then, with r²SCAN, the best at each charge that the defect held. A relaxation stops, often at its first step in the second functional, once it is predicted to gain under 4 meV more in the first or 8 meV in the second, and that gain is counted. One that runs out of steps may have up to 50 meV left. The size correction (after Kumagai and Oba) uses a static permittivity of 7.6 to 8.0 by axis. Of two sites it is on the one that is lowest at a charge of −2, by 0.79 eV in PBEsol. Its other charges were started only there, and on another site its levels may differ.", "VASP then ran HSE06 on five of the defect's structures and on the perfect cell, with the atoms held. Those are the states that were stable in r²SCAN or might become so, and the hybrid hasn't tested any other charge. The valence-band top is the perfect cell's highest level, moved by r²SCAN's step from its k-point to the true top, and the gap of 5.0 eV is HSE06's by our DFT code.", "As the Fermi level rises through the gap, the defect's charge goes from +2 to 0, then −1, then −2. (+2/0) lies 0.99 eV above the valence-band top and 4.00 eV below the conduction-band bottom. It takes more than one electron at once (negative U), and there the charge +1 lies 0.35 eV higher. (0/−1) lies 1.37 eV above the valence-band top and 3.63 eV below the conduction-band bottom. (−1/−2) lies 1.78 eV above the valence-band top and 3.21 eV below the conduction-band bottom.", "Counting from the valence-band top, the study from r²SCAN's energies, in the same gap, has (+2/0) at 0.79 eV; (0/−1) unsettled at 0.87 eV; (−1/−2) at 2.45 eV. That study's energy at a charge of −1 isn't plain r²SCAN's, whose self-interaction tends to spread a carrier. The trapped hole's energy is taken from its orbital, as calculated in the same structure without that carrier.", "At a charge of −2, its 6 nearest O (at first 2.01 to 2.26 Å away) move by up to 0.5 Å outwards. At a charge of −1, with one unpaired electron and 84% of the atoms' spin on one O, its 6 nearest O (at first 2.01 to 2.26 Å away) move about 0.15 Å outwards. At a charge of 0, with two unpaired electrons and 82% of the atoms' spin on two O, its 6 nearest O (at first 2.01 to 2.26 Å away) move about 0.15 Å outwards. At a charge of +2, one O atom nearby moves 2.0 Å, into the empty site, and then has 2 O at 1.50 Å.", "At a charge of +2, HSE06 leaves a force of 1.7 eV/Å, net of any in the perfect cell, on an atom, so that state might gain up to some tenths of an eV by relaxing. With self-interaction taken out, the study in r²SCAN traps a hole 2.45 eV from the valence-band top, at a charge of −1. Methods can differ by half an eV or more on such a carrier, even on one structure.", "At a charge of +4, +2 and 0 at least one starting structure didn't settle, or rearranged the whole cell, and is left out. At a charge of 0 or above, the vacancy's holes can bond the anions around it in many ways. So further starting structures brought those anions together, or moved one towards the empty site. The most promising new structures, if any, were also relaxed in r²SCAN, and count where it finds them clearly lower. A still lower one isn't ruled out.", "In the study in r²SCAN, the last hole at a charge of +2 is bound hardly more deeply, if at all, than one that traps itself in the perfect crystal, which gains 0.96 eV with its self-interaction avoided. So it may belong or pass to the host, and that charge may not be stable. HSE06 often makes so wide a gap too narrow, by a few tenths of an eV or, in the widest, by over 2 eV, so levels may lie further from one edge or both than is given, and one just inside the true gap may be missed.", "The remaining notes are on the crystal's structure and ground state.", "The crystal lies 6 meV per atom above another structure of this formula, a measured one (COD 9000963) in space group C2/c."]}, "run_times": {"this_property": ["Our DFT code, r²SCAN single point (80 atoms, 12 k-points): 13 s on 16 vCPUs (AMD EPYC).", "Our DFT code, HSE06 single point (80 atoms, 8 k-points): 3.9 min on 32 vCPUs (AMD EPYC).", "Our DFT code, r²SCAN single point with band energies (80 atoms, 24 k-points, bands at 4 k-points): 32 s on 16 vCPUs (AMD EPYC).", "Our DFT code, r²SCAN DFPT Γ-point phonons, permittivity and Born charges with their ground state (80 atoms, 12 k-points, further k-points of its own for the field's response): 18 min on 16 vCPUs (Intel Xeon).", "pydefect, finite-size charge corrections, 62 runs: 2 to 5 s each on 4 vCPUs, summing to 3.0 min.", "Its runs, timed or not, include those on the perfect crystal, and the semilocal search for the defect's structures."]}}